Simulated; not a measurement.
{"formula": "CuZnCr4Se8", "space_group": "F-43m", "property": "surface energy and work function", "of": {"face": "(1 1 1)", "terminations": ["half a plane of Cr, with Cu at 0.73 Å beneath it as cut", "half a plane of Cr, with Zn at 0.78 Å beneath it as cut"]}, "method": {"name": "r²SCAN on a slab", "program": "dft", "known_error": "In our r²SCAN tests on four faces of Fe and Ni, work functions were 0.25 to 1.0 eV too low, and Fe's mean surface energy matched measurement; other magnets' are untested."}, "notes": ["The slab was started in the crystal's magnetic order, and no other was tried at the face.", "The surface stress is rough: in our test on one face of a metal, it went from 0.8 to 1.9 N/m with the mesh and the thickness.", "The moments are sizes, for each element's outermost atoms, however deep those lie. Each is within a sphere whose radius is about 0.4 of its atom's shortest bond, so a change in that bond at the face changes the value by that alone.", "The cut leaves half of one plane on each side, and a face that ends in a whole plane can have very different values.", "The cut breaks 6.3 Cr–Se (2.52 to 2.54 Å), 2.1 Cu–Se (2.40 Å) and 2.1 Zn–Se (2.43 Å) bonds per nm², for the two new faces together.", "The slab's two sides differ, so its energy and stress are their means, and any pair of numbers is in the order of the terminations.", "The slab is bare and stoichiometric. A learned potential (PET-OMat) chose its cut and starting positions, from which r²SCAN relaxed it, with its middle held. A reconstruction may have been missed, and no other thickness was tried.", "The remaining notes are on the crystal's structure and ground state.", "Without a U, r²SCAN can turn an insulating sulfide or selenide with moments into a metal, as r²SCAN did GaV₄S₈ in our tests, though most such metals had no gap in HSE06 either.", "r²SCAN can give a metal moments that are too large, or that the real one lacks, and can choose the wrong order."], "caution": "Some of these results are doubtful; see the notes after them.", "values": {"mean_surface_energy_J_per_m2": 0.78, "work_function_eV": [4.9, 4.93], "mean_tensile_surface_stress_averaged_over_directions_N_per_m": -0.3, "outer_atoms_move_out_from_slab_middle_A": [{"Cr": -0.3}, {"Cr": -0.31}], "moment_within_spheres_of_topmost_atoms_μB": [{"Cr": 3.26}, {"Cr": 3.38}], "their_moment_within_spheres_in_the_crystal_μB": [{"Cr": 2.9}, {"Cr": 2.9}]}, "structure": {"cell": {"a": 10.459}, "sites": [["Cu", "4a", 0, 0, 0], ["Zn", "4c", 0.25, 0.25, 0.25], ["Cr", "16e", 0.6265, 0.6265, 0.6265], ["Se", "16e", 0.3843, 0.3843, 0.3843], ["Se", "16e", 0.8677, 0.8677, 0.8677]], "relaxed_in": "r²SCAN", "starting_structure": "a calculated one from the Materials Project", "slab": {"atoms": 56, "thickness_A": 12.1, "surface_cell": {"a": 7.4, "b": 12.81, "gamma": 90.0}}}, "ground_state": {"method": "r²SCAN", "program": "dft", "energy_above_hull_meV_per_atom": 5, "magnetic_order": "ferromagnetic"}, "notes_on_the_results": {"notes": ["Relaxing moves Zn atoms by up to 1.2 Å, so the values are of a face that has rearranged, and may no longer end as it was cut.", "Another cut of this face gives 0.77 J/m², as the mean of its two sides.", "The remaining notes are on the crystal's structure and ground state.", "The ground state's Fermi level lies about 0.3 eV below a gap of about 0.6 eV, with 1 hole between them for every 14 atoms."]}, "run_times": {"this_property": ["The learned potential PET-OMat, first guess at the structure, which DFT may not use (14 atoms): 12 s on 4 vCPUs (AMD EPYC).", "The learned potential PET-OMat, screening and relaxations of candidate slabs, 3 runs (at most 96 atoms): from 85 s (1 face) to 3.8 min (7 faces) on 16 vCPUs (AMD EPYC), summing to 6.8 min.", "r²SCAN relaxation in a fixed cell, 5 runs (spin-polarised, cell with vacuum): from 49 s (28 atoms, 25 k-points, 5 steps) to 4.3 min (56 atoms, 15 k-points, 6 steps) on 16 vCPUs, summing to 14 min.", "r²SCAN single point, 9 runs (spin-polarised): from 78 s (14 atoms, 864 k-points) to 4.4 min (28 atoms, 440 k-points) on 16 vCPUs, summing to 23 min.", "Together these used 12 vCPU-hours.", "These runs were for 5 cuts of its faces together."]}}